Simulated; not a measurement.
{"formula": "Co8FeS8", "space_group": "Fm-3m", "property": "relaxed structure and formation energy", "method": {"name": "r²SCAN", "program": "dft", "known_error": "On magnetic metals in our tests, it missed measured formation enthalpies by 0.08 eV per atom and volumes by 2% on average. Its competing phases and elements may have used one too. Put on one zero, their energies agreed within 0.13 meV per atom in nine of ten, but about one magnetic run in fifty ended in another state."}, "notes": ["A learned potential took the relaxation's first steps, and DFT finished it. No distortion of lower symmetry was looked for, except any that an order of spins or orbitals brings, so the crystal may be unstable against one.", "The hull is built from a list of measured and predicted phases of these elements, in the same method. Most of those were relaxed by a learned potential and then loosely by DFT, which in a few left the potential's cell as it was.", "In our tests the cohesive energies of 22 transition metals missed by 0.4 eV per atom on average, and a compound carries its elements' errors in proportion.", "The states at the Fermi level are averaged over about 0.1 eV.", "A label such as S1 counts that element's sites, in the structure's order.", "Our list of phases has no other structure of this formula, so none was compared."], "caution": "Some of these results are doubtful; see the notes after them.", "values": {"formation_energy_eV_per_atom": -0.419, "energy_above_hull_meV_per_atom": 76, "cohesive_energy_eV_per_atom": 4.31, "band_gap_eV": 0.0, "states_at_fermi_level_per_eV_per_atom": 0.34, "unenhanced_sommerfeld_coefficient_mJ_per_K2_per_mol_of_atoms": 0.81, "density_g_per_cm3": 5.72, "volume_Å3_per_atom": 13.39, "magnetic_order": "ferrimagnetic", "kind_of_order_is_decided_in_this_method": false, "net_moment_μB_per_formula_unit": 0.96, "dimensions_of_bonding": 3, "is_polar": false, "nearest_neighbours_Å": {"Co–S": 2.09, "Fe–S": 2.28}, "neighbours": {"Co": "4 S (1 at 2.09 and 3 at 2.19 Å) and 3 Co at 2.44 Å [CoS₄ tetrahedron]", "Fe": "6 S at 2.28 Å [FeS₆ octahedron]", "S1": "4 Co at 2.09 Å", "S2": "4 Co at 2.19 Å and 1 Fe at 2.28 Å"}, "lowest_mixture_of_other_formulas": [{"formula": "CoS", "space_group": "F-43m", "share_of_atoms": 0.882, "formation_energy_eV_per_atom": -0.51, "structure_is_from": "our own calculations"}, {"formula": "FeCo", "space_group": "Pm-3m", "share_of_atoms": 0.059, "formation_energy_eV_per_atom": -0.219, "structure_is_from": "the Materials Project"}, {"formula": "FeS", "space_group": "P4/nmm", "share_of_atoms": 0.059, "formation_energy_eV_per_atom": -0.55, "structure_is_from": "the Materials Project"}], "energy_above_that_mixture_meV_per_atom": 76}, "structure": {"cell": {"a": 9.692}, "sites": [["Co", "32f", 0.3743, 0.3743, 0.3743], ["Fe", "4a", 0, 0, 0], ["S", "8c", 0.25, 0.25, 0.25], ["S", "24e", 0.2356, 0, 0]], "relaxed_in": "r²SCAN", "before_relaxation": {"source": "a calculated one from the Materials Project", "space_group": "Fm-3m", "cell": {"a": 9.764}, "sites": [["Co", "32f", 0.3739, 0.3739, 0.3739], ["Fe", "4a", 0, 0, 0], ["S", "8c", 0.25, 0.25, 0.25], ["S", "24e", 0.2351, 0, 0]]}}, "notes_on_the_results": {"notes": ["The formation energy is relative to ferromagnetic fcc Co (lower in r²SCAN than its usual form), ferromagnetic bcc Fe and orthorhombic S₈.", "The relaxed crystal is itself among the listed phases, one from the Materials Project, and the Materials Project or the COD lists a sample in its space group.", "The magnetic order is undecided, since the lowest states are too close to rank with confidence. DFT often gives a metal weak moments that the real one lacks, so this one's may not be real."]}, "run_times": {"relaxation_and_ground_state": ["r²SCAN single point, 14 runs (17 atoms): from 7 s (6×6×6 k-mesh, light settings) to 39 s (6×6×6 k-mesh, spin-polarised, light settings) on 4 vCPUs (AMD EPYC), summing to 4.2 min.", "r²SCAN single point, 26 runs (spin-polarised): from 9 s (17 atoms, 432 k-points) to 86 s (34 atoms, 216 k-points) on 16 vCPUs (AMD EPYC), summing to 14 min.", "r²SCAN relaxation, 5 runs (17 atoms): from 9 s (6×6×6 k-mesh, 4 steps) to 78 s (6×6×6 k-mesh, spin-polarised, 10 steps) on 16 vCPUs (AMD EPYC), summing to 2.6 min.", "r²SCAN single point (17 atoms, 6×6×6 k-mesh, spin-polarised, light settings): 60 s on 16 vCPUs (AMD EPYC).", "r²SCAN single point (17 atoms, 6×6×6 k-mesh, spin-polarised, light settings): 38 s on 4 vCPUs (AMD EPYC).", "r²SCAN relaxation, 2 runs (17 atoms, 6×6×6 k-mesh, spin-polarised): 7.5 min (12 steps) and 9.1 min (11 steps) on 16 vCPUs (AMD EPYC).", "r²SCAN single point with band energies (17 atoms, 432 k-points, bands at 45 k-points, spin-polarised): 18 s on 16 vCPUs (AMD EPYC).", "Together these used 9.4 vCPU-hours."]}}